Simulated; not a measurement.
{"formula": "HfTiP", "space_group": "P-62m", "property": "surface energy and work function", "of": {"face": "(1 1 -2 0)", "terminations": ["Ti, with 2 Hf at 0.29 Å beneath it as cut", "2 Ti, with 3 P at 0.84 Å beneath it as cut"]}, "method": {"name": "r²SCAN on a slab", "program": "dft", "known_error": "In our r²SCAN tests, work functions were 0.2 eV too low on average and up to 0.7 (37 faces of 16 crystals), and five elements' mean surface energies within 21% of measurement; compounds' are untested."}, "notes": ["The surface stress is rough: in our test on one face of a metal, it went from 0.8 to 1.9 N/m with the mesh and the thickness.", "The cut breaks 23.5 Hf–Ti (2.95 to 3.02 Å), 11.8 Hf–P (2.74 to 2.77 Å), 9.4 Hf–Hf (3.55 Å) and 9.4 Ti–P (2.60 Å) bonds per nm², for the two new faces together.", "The slab's two sides differ, so its energy and stress are their means, and any pair of numbers is in the order of the terminations.", "The slab is bare and stoichiometric. A learned potential (PET-OMat) chose its cut and starting positions, from which r²SCAN relaxed it, with its middle held. A reconstruction may have been missed, and no other thickness was tried.", "The values leave out spin–orbit coupling."], "caution": "The crystal's structure or ground state is in some doubt; see the notes after the results.", "values": {"mean_surface_energy_J_per_m2": 2.1, "work_function_eV": [4.19, 2.94], "mean_tensile_surface_stress_averaged_over_directions_N_per_m": 2.1, "outer_atoms_move_out_from_slab_middle_A": [{"Ti": 0.08}, {"Ti": -0.1}]}, "structure": {"cell": {"a": 6.773, "c": 3.622}, "sites": [["Hf", "3f", 0.409, 0, 0], ["Ti", "3g", 0.7526, 0, 0.5], ["P", "1a", 0, 0, 0], ["P", "2d", "1/3", "2/3", 0.5]], "relaxed_in": "r²SCAN", "starting_structure": "a calculated one from the Alexandria database", "slab": {"atoms": 36, "thickness_A": 13.5, "surface_cell": {"a": 3.62, "b": 11.73, "gamma": 90.0}}}, "ground_state": {"method": "r²SCAN", "program": "dft", "energy_above_hull_meV_per_atom": 35, "magnetic_order": "none"}, "notes_on_the_results": {"notes": ["Another cut of this face gives 2.2 J/m², as the mean of its two sides.", "The remaining notes are on the crystal's structure and ground state.", "The crystal lies 35 meV per atom above another structure of this formula, one from OQMD in space group Pnma."]}, "run_times": {"this_property": ["The learned potential PET-OMat, first guess at the structure, which DFT may not use (9 atoms): 7 s on 4 vCPUs (Intel Xeon).", "The learned potential PET-OMat, screening and relaxations of candidate slabs, 4 runs (at most 112 atoms): from 36 s (1 face) to 3.5 min (10 faces) on 16 vCPUs (AMD EPYC), summing to 6.0 min.", "r²SCAN relaxation in a fixed cell, 4 runs (cell with vacuum): from 20 s (27 atoms, 36 k-points, 6 steps) to 92 s (36 atoms, 40 k-points, 9 steps) on 16 vCPUs (AMD EPYC), summing to 3.8 min.", "r²SCAN single point, 4 runs (cell with vacuum): from 15 s (27 atoms, 64 k-points) to 49 s (36 atoms, 75 k-points) on 16 vCPUs (AMD EPYC), summing to 2.5 min.", "r²SCAN single point, 3 runs (9 atoms): from 37 s (1,152 k-points) to 2.4 min (1,440 k-points) on 4 vCPUs (Intel Xeon), summing to 4.7 min.", "Together these used 3.6 vCPU-hours.", "These runs were for 4 cuts of its faces together."]}}